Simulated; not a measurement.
{"formula": "BiZnCrO5", "space_group": "P2_1/c", "property": "orbital make-up of the electronic states", "method": {"name": "r²SCAN+U (U = 1 eV on Cr), with Löwdin's projections of the states", "program": "our DFT code", "known_error": "In our tests on eleven compounds of Cr to Ni, VASP's U, which acts on other orbitals than our DFT code's, gave the d states 1 to 9 points more of the valence edge, in one made the lowest empty state another band's, and moved the d states' centre up by up to 0.4 eV and the anion's p down by up to 0.6 in the five where those were compared, while another choice of orbitals often changes a share by 10 to 60% of itself."}, "notes": ["Our DFT code projects the states on free atoms' orbitals, made orthogonal by Löwdin's method, and our own script averages over energy, so counts and shares are approximate.", "A shell's centre is the mean energy of the middle 80% of its filled states, over all its element's atoms, and its marks are the means around their 10% and 90% points. Its count includes its share of the bonds, so a formally empty shell has one too.", "What a shell has below the lowest energy that is counted, as in the 2s bands of N, O and F, is left out, so its count can be short.", "In our tests against measurement (in arXiv:1505.05245 and arXiv:2007.11150), r²SCAN put the d states of Zn and Cd 1.6 to 3.2 eV too high.", "Energies are from the valence-band top, and states are counted down to −12 eV, or −17 for Bi 6s and Zn 3d. A shell may have gaps between its marks, so its centre is a mean and needn't be a level. Weight in a distant band can pull a mark far out, and the centre too.", "The U lowers the filled states of the shell that it acts on and raises the empty ones, so these figures depend on its size.", "The shares of the highest filled and the lowest empty state are means over any states that are degenerate with them. Those within 0.3 eV can differ, since a flatter band nearby can outweigh that state.", "The rest of the states lies in shells that aren't named, such as most elements' outer s, or in no orbital, as between the atoms. Most metals' empty p shells aren't projected on, so their neighbours' counts and shares take in part of that weight.", "These states are calculated without spin–orbit coupling, which would split Bi 6p.", "The remaining notes are on the crystal's structure and ground state.", "r²SCAN+U can choose the wrong magnetic order, or give one to a crystal that really has none."], "caution": "The crystal's structure or ground state is in some doubt; see the notes after the results.", "structure": {"cell": {"a": 5.273, "b": 11.558, "c": 7.919, "beta": 113.86}, "sites": [["Bi", "4e", 0.0685, 0.1045, 0.1731], ["Zn", "4e", 0.4412, 0.0821, 0.8275], ["Cr", "4e", 0.194, 0.6458, 0.9734], ["O", "4e", 0.1516, 0.179, 0.6417], ["O", "4e", 0.2457, 0.5771, 0.1716], ["O", "4e", 0.2369, 0.026, 0.9842], ["O", "4e", 0.3025, 0.7101, 0.5109], ["O", "4e", 0.3097, 0.5782, 0.8329]], "relaxed_in": "r²SCAN+U (U = 1 eV on Cr)", "starting_structure": "a calculated one from the Alexandria database"}, "values": {"filled_shells": {"Bi 6s": {"electrons_per_atom": 1.7, "centre_eV": -9.28, "lower_mark_eV": -11.0, "upper_mark_eV": -2.4}, "Bi 6p": {"electrons_per_atom": 1.3, "centre_eV": -4.63, "lower_mark_eV": -6.7, "upper_mark_eV": -1.8}, "Zn 3d": {"electrons_per_atom": 9.9, "centre_eV": -5.58, "lower_mark_eV": -6.6, "upper_mark_eV": -3.4}, "Cr 3d": {"electrons_per_atom": 3.9, "centre_eV": -4.69, "lower_mark_eV": -6.6, "upper_mark_eV": -1.1}, "O 2p": {"electrons_per_atom": 4.9, "centre_eV": -4.03, "lower_mark_eV": -6.5, "upper_mark_eV": -2.0}}, "shares_within_0.3_eV_of_the_valence_band_top_percent": {"O 2p": 44, "Cr 3d": 42, "Bi 6p": 6, "Bi 6s": 2, "Zn 3d": 1, "the rest": 4}, "shares_within_0.3_eV_of_the_conduction_band_bottom_percent": {"Cr 3d": 53, "O 2p": 39, "Bi 6p": 2, "the rest": 6}, "shares_of_the_highest_filled_state_percent": {"O 2p": 47, "Cr 3d": 40, "Bi 6p": 5, "Bi 6s": 2, "Zn 3d": 1, "the rest": 4}, "shares_of_the_lowest_empty_state_percent": {"Cr 3d": 53, "O 2p": 35, "Bi 6p": 4, "the rest": 7}, "other_spins_edge_below_the_valence_band_top_eV": 1.52, "other_spins_edge_above_the_conduction_band_bottom_eV": 0.88, "top_and_bottom_have_opposite_spins": false}, "ground_state": {"method": "r²SCAN+U", "program": "our DFT code", "energy_above_hull_meV_per_atom": 80, "magnetic_order": "ferromagnetic"}, "notes_on_the_results": {"notes": ["The remaining notes are on the crystal's structure and ground state.", "The electrons with a U may settle in several states, and this is the lowest that a search found in this cell.", "The ground state's band edges weren't searched for again with spin–orbit coupling, so its gap with that may be too wide.", "In our tests on oxides of tetravalent or pentavalent Cr, so narrow a gap in r²SCAN with a U was typically a quarter of HSE06's. So it may be several times too narrow, though the only one that we could set against measurement was too wide."]}, "run_times": {"this_property": ["Our DFT code, r²SCAN+U single point with density of states (32 atoms, 72 k-points, 440-point k-mesh for the density of states, spin-polarised): 3.2 min on 16 vCPUs (AMD EPYC)."]}}